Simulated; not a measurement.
{"fragment": "Ru(CO)5", "formula": "RuC5O5", "covered_by": "CO*, 6 in the cell, or 3.8 a nm²", "face": "Ru(0001)", "about": "Part of a network of reactions for the thermal atomic layer deposition of Ru on itself. The slab was cut from the crystal at rev-vdW-DF2's lattice (a = 2.711, c = 4.276 Å), and is 6.4 Å thick, with its lowest 50% of atoms held. In rev-vdW-DF2's tests of this slab with Cl, CO and an adatom, a finer k-mesh than the energies' moved an energy of adsorption by up to 0.01 eV (0.5%), a wider cell (where the site was the same) by 0.01 eV (0.6%), and more held layers by 0.07 eV (3.3%), where the percentages are of those energies' mean size.", "method": "Plane-wave PAW DFT in our DFT code. rev-vdW-DF2 made the structures and vibrations, from starts that learned potentials proposed, and r²SCAN+rVV10, optB88-vdW and RPBE are single points on those structures. optB88-vdW is close kin to rev-vdW-DF2, so their agreement shows little. RPBE has no dispersion, so it binds large fragments too weakly, to the slab and to each other. A star marks what is adsorbed. Energies are electronic, with no zero-point energy unless they say so. PET-MAD ran with D3 dispersion. The slab is Ru100, with its lowest 50 atoms held, in a cell of 1.59 nm² by 25 Å, with a dipole correction. Its k-mesh is 2×2 shifted for structures and 3×3 shifted for energies, which are extrapolated from a Gaussian smearing of 0.2 eV. Each energy had a search for lower electronic states. rev-vdW-DF2's also tested for a magnet, and the other methods have spin only where it found one. In a bond or a structure the slab's atoms are marked (s) and the layer's (l), and z is from the slab's highest atom under the layer alone. Atoms count as bonded within 1.22 times the sum of their covalent radii plus 0.1 Å, and hollows of different stacking aren't told apart. Wavenumbers are with the slab held still, so by the reduced mass the stretch of a bond to one of its atoms is too low, by up to about half where that atom is much the lighter. The layer is held still too, so the stretch of a heavy atom's bond to one of its light atoms can be several times too low. The layer's copies are spectators, and whatever the equation names is added to them. Every structure has that same count, which stay whole on the slab but are arranged anew, and its energy is taken against the layer alone, as its own search arranged it, which needn't be the lowest way. What is added can squeeze the spectators into the rest of a small cell, which can cost more than on a wide face at this coverage. Only a metal atom that is added, bare or in a complex, may bond to spectators, and not if one of its ligands is their like. Any other bond to one counts as another species, and so as another step. Whether such a layer would form, or last at a process's temperature, isn't tested here.", "the_layer_alone_in_rev-vdW-DF2": {"copies_by_their_bonds": {"C to 1 Ru": 6}}, "known_errors": ["Against 9 binding energies of H, O and small molecules on Ru, Rh and Ir, derived from measurements, the mean absolute error was 0.33 eV (29% of the mean size) in rev-vdW-DF2, 0.49 (43%) in r²SCAN+rVV10, 0.33 (29%) in optB88-vdW and 0.29 (25%) in RPBE. In rev-vdW-DF2, all of them were too strong. RPBE's error is mostly that of NH₃ and two alkanes, which it binds too weakly or not at all. In rev-vdW-DF2, 7 differences between them of over 0.2 eV (0.61 on average) were 25% off, and 100% had the right sign. So rev-vdW-DF2 missed our pass mark (0.2 eV and 25%, with differences under 50% off and 85% right in sign). Trends between faces are barely tested. No measured case had a halogen, a precursor or a large ligand, or was on Mo or a compound.", "In all 26 whole reactions that were checked against tabulated enthalpies (of metal halides, carbonyls and RuO₄), all four methods put the way from the gaseous precursor to the film too far uphill, by a mean 1.6 to 1.9 eV a molecule (47% to 57% of the mean size). Their spread doesn't show this error, and how it's shared among the steps is unknown.", "That check is of clean faces. Among spectators only two values were checked, water's binding among O on Ru and CO's barrier to burning among O on Rh (with 0.44 of a layer, against the measured 0.5), and the mean absolute error was 0.18 eV (20% of the mean size) in rev-vdW-DF2, 0.33 (37%) in r²SCAN+rVV10, 0.18 (21%) in optB88-vdW and 0.27 (30%) in RPBE. These are too few for a pass.", "A lower arrangement may exist. A fragment that is no step's reactant has seldom had such a start.", "Of 161 random states and tops on covered faces, a search twice as long from another seed found one lower by over 0.1 eV for 29 (18%), by 1.12 eV at most, and only a higher one for 25. It found one for 1 of the 2 that had none.", "In 14 random cases with no spin in the narrower cells, VASP's r²SCAN+rVV10 gave the saddles' heights over their two ends within 0.008 eV of this program's on average (1.0% of their mean size), and 0.04 eV at worst."], "search": "The learned potential PET-MAD relaxed 56 starts, and then 32 changes to the lowest. The starts brought the free molecule down onto the layer or into a hole in it, or took its poses from the clean face, so a lower form may lie behind a barrier. One more had DFT's state on the clean face, held while the spectators settled. Some were set aside, as it broke up (11 starts). Another learned potential relaxed the lowest again. DFT relaxed 4 of the proposed structures.", "reaction": "Ru(CO)5(g) → Ru(CO)5*", "its_energy_eV": {"covered": {"rev-vdW-DF2": -4.25, "r²SCAN+rVV10": -4.94, "optB88-vdW": -3.95, "signs": "agree"}, "clean": {"rev-vdW-DF2": -4.55, "r²SCAN+rVV10": -5.32, "optB88-vdW": -4.32, "RPBE": -2.15}}, "rise_from_the_clean_face_eV": {"rev-vdW-DF2": 0.3, "r²SCAN+rVV10": 0.38, "signs": "agree"}, "entrance": "PET-MAD pressed the molecule through the layer onto the slab and lifted it off in several ways, and DFT relaxed only the highest point of the lowest one or two, with the height of its centre held and springs that keep its bonds from stretching far, which can raise it. A point whose layer then moved by over 0.8 Å is passed over, so the easiest way in may be lower. It lay 4.4 Å from the slab, and at -0.16 eV against the free molecule in rev-vdW-DF2. So no clear barrier over the gas was seen, but the potential may hide one further in.", "in_rev-vdW-DF2": {"bonded": "Ru to 3 Ru; C to 3 Ru; C to 1 Ru (×2); C to 2 Ru; O to 1 Ru", "bonded_on_the_clean_face": "Ru to 3 Ru; C to 3 Ru; C to 1 Ru (×2); C to 2 Ru; O to 1 Ru", "bonds_to_the_slab_Å": {"Ru1–Ru(s)": [2.7, 2.79, 2.89], "C2–Ru(s)": [2.01, 2.07, 2.22], "C4–Ru(s)": [1.87], "C6–Ru(s)": [2.06, 2.41], "O7–Ru(s)": [2.22], "C8–Ru(s)": [1.99]}, "own_bonds_Å": {"Ru1–O3": 2.34, "C2–O3": 1.23, "Ru1–O5": 2.35, "C4–O5": 1.19, "Ru1–C6": 1.96, "C6–O7": 1.24, "Ru1–C8": 2.02, "C8–O9": 1.21, "Ru1–C10": 1.93, "C10–O11": 1.15}, "bader_charge_e": -1.27, "bader_charges_e": {"Ru1": 0.78, "C2": 0.46, "O3": -1.06, "C4": 0.73, "O5": -1.12, "C6": 0.53, "O7": -1.08, "C8": 0.65, "O9": -1.09, "C10": 0.99, "O11": -1.07}, "work_function_eV": {"the_layer_alone": 5.92, "with_it": 6.07}, "wavenumbers_cm-1": "50 55 79 89 96 120 134 142 148 173 211 246 257 278 345 352 363 371 390 394 408 416 424 440 449 459 518 604 1459 1494 1594 1737 2032", "to_the_nearest_spectators_Å": ["O9–C(l) 3.41", "C6–O(l) 3.52", "C2–C(l) 3.93"], "structure_Å": "Ru1 0.00 0.00 2.23; C2 -1.57 -2.02 1.30; O3 -1.32 -1.91 2.50; C4 -2.30 1.44 1.74; O5 -1.95 1.17 2.84; C6 1.08 1.54 1.67; O7 2.12 2.11 2.03; C8 1.46 -1.31 1.77; O9 2.10 -2.22 2.24; C10 0.69 0.07 4.03; O11 1.18 0.14 5.06; Ru(s) -1.45 -0.50 -0.09; Ru(s) 1.33 -0.53 -0.06; Ru(s) -0.06 1.79 -0.03; Ru(s) -2.81 -2.86 -0.05; Ru(s) -0.08 -2.90 -0.08; Ru(s) -2.80 1.84 -0.02; Ru(s) 2.67 1.88 -0.11; C(l) 3.70 -5.21 1.86; O(l) -0.07 4.76 2.50; C(l) -3.89 -5.15 1.86"}, "doubts": ["Some of these results are doubtful; see the notes after them."], "notes_on_the_results": {"doubts": ["Ru(CO)5* has a ligand that touches its Ru only by another atom than the usual C, which is 2.73 Å away.", "Ru(CO)5* has a ligand that touches its Ru only by another atom than the usual C, which is 2.76 Å away.", "On PET-MAD 11 of 56 starts of Ru(CO)5* broke up, so it may split where it reaches the slab, as most of those starts put it in a ready hole in the layer. Its state is only the lowest that stayed whole.", "Ru(CO)5* on the clean face has a ligand that touches its Ru only by another atom than the usual C, which is 2.73 Å away.", "Ru(CO)5* on the clean face has a ligand that touches its Ru only by another atom than the usual C, which is 2.76 Å away.", "In rev-vdW-DF2 2 of 4 starts of Ru(CO)5* on the clean face didn't stay as they were. The lowest of those became Ru(CO)3* + 2 CO*, 0.07 eV above the given state, which may be short-lived.", "On PET-MAD 85 of 112 starts of Ru(CO)5* on the clean face broke up, so it may split as it lands. Its state is only the lowest that stayed whole."]}, "run_times": ["a search for a fragment's layers with the learned potential PET-MAD (162 atoms): 6,387 s on 16 vCPUs (Intel Xeon).", "anneals by molecular dynamics, and relaxations with a learned potential, and not DFT (112 atoms): 91 s on one shared H100.", "relaxations with a learned potential, and not DFT, 2 runs (112 to 123 atoms): 1 to 4 s each on one shared H100.", "rev-vdW-DF2 relaxation of a slab in our DFT code, 8 runs (112 to 123 atoms): 231 to 899 s each on 16 vCPUs (AMD EPYC, Intel Xeon).", "rev-vdW-DF2 single point on a slab in our DFT code, with a search for lower electronic states, 4 runs (112 to 123 atoms): 95 to 1,827 s each on 16 vCPUs (AMD EPYC, Intel Xeon).", "a search for a fragment's poses with the learned potential PET-MAD (111 atoms): 2,005 s on 16 vCPUs (AMD EPYC).", "a search for a fragment's poses among spectators with the learned potential PET-MAD (123 atoms): 1,245 s on 16 vCPUs (AMD EPYC).", "a search for spectators' places around a held fragment with the learned potential PET-MAD (123 atoms): 242 s on 16 vCPUs (Intel Xeon).", "r²SCAN+rVV10 single point on a slab in our DFT code, with a search for lower electronic states, 4 runs (112 to 123 atoms): 427 to 1,236 s each on 16 vCPUs (AMD EPYC, Intel Xeon).", "optB88-vdW single point on a slab in our DFT code, with a search for lower electronic states, 4 runs (112 to 123 atoms): 123 to 559 s each on 16 vCPUs (AMD EPYC, Intel Xeon).", "RPBE single point on a slab in our DFT code, with a search for lower electronic states, 4 runs (112 to 123 atoms): 86 to 373 s each on 16 vCPUs (AMD EPYC, Intel Xeon).", "rev-vdW-DF2 force constants of an adsorbate by finite differences in our DFT code, 2 runs (123 atoms): 1,570 to 3,588 s each on 16 vCPUs (AMD EPYC, Intel Xeon).", "rev-vdW-DF2 relaxation with a molecule's height held in our DFT code, with the learned potential PET-MAD choosing the steps, 2 runs (123 atoms): 513 to 1,146 s each on 16 vCPUs (AMD EPYC, Intel Xeon).", "a run of our DFT code that needed more memory, 2 runs (112 to 123 atoms): 710 to 833 s each on 16 vCPUs (Intel Xeon).", "rev-vdW-DF2 single point on a slab in our DFT code, with a search for lower electronic states, 2 runs (112 to 123 atoms): 675 to 1,164 s each on 32 vCPUs (Intel Xeon)."]}